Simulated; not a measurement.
{"formula": "Cs4BiSbCl12", "space_group": "I4_1/amd", "property": "band gap", "method": {"name": "HSE06, without phonons or spin–orbit coupling, but for the values that name the coupling", "program": "dft", "known_error": "In our tests on 31 oxides and halides of Zn, Cd, Ga, In, Ge, Sn or Sb, HSE06's gap was nearly always narrower than the measured one, by 0.55 eV on average."}, "notes": ["Whether the gap is direct is left open, since the calculated cell is nearly 8 copies of a smaller one, whose bands it folds together.", "The change that spin–orbit coupling makes to the gap is from HSE06 made self-consistent with it."], "caution": "The crystal's structure or ground state is in some doubt; see the notes after the results.", "structure": {"origin_choice": 2, "cell": {"a": 10.331, "c": 20.942}, "sites": [["Cs", "16f", 0.2304, 0, 0], ["Bi", "4a", 0, 0.75, 0.125], ["Sb", "4b", 0, 0.25, 0.375], ["Cl", "8e", 0, 0.25, 0.004], ["Cl", "8e", 0, 0.25, 0.2603], ["Cl", "16h", 0, 0.0119, 0.1302], ["Cl", "16h", 0, 0.0178, 0.3759]], "relaxed_in": "r²SCAN+rVV10", "starting_structure": "a calculated one from the Materials Project"}, "values": {"band_gap_eV": 1.33, "gap_type": null, "least_direct_gap_eV": null, "band_gap_with_spin_orbit_eV": 1.29}, "ground_state": {"method": "r²SCAN+rVV10", "program": "dft", "energy_above_hull_meV_per_atom": 0, "band_gap_eV": 0.75, "band_gap_with_spin_orbit_eV": 0.72, "magnetic_order": "none"}, "notes_on_the_results": {"notes": ["The coupling changes the ground state's gap by at most a third, and on average narrows its direct gaps by under a third of the least one, so the bands are taken not to be inverted by it.", "The remaining notes are on the crystal's structure and ground state.", "The ground state's band edges weren't searched for again with spin–orbit coupling, so its gap with that may be too wide."]}, "run_times": {"this_property": ["HSE06 single point with band energies (36 atoms, 9 k-points, bands at 5 k-points): 47 s on 32 vCPUs (AMD EPYC).", "HSE06+SOC single point with band energies (36 atoms, 9 k-points, bands at 2 k-points): 3.8 min on 32 vCPUs (AMD EPYC).", "Together these used 2.5 vCPU-hours."]}}